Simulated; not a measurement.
{"material": "Os(0001) on HfO₂(210) (polar orthorhombic hafnia structure)", "family": "metal films on oxides and halides", "design": {"metal": "Os(0001)", "substrate": "o-HfO2(210)"}, "interface": "Os(0001) on HfO₂(210) (polar orthorhombic hafnia structure)", "metal_structure": "hcp", "model": "A clean film on a clean face, at 0 K. It is strained to a common cell with at least six of its atoms to a layer, and never to a smaller one or a multiple of that, even where the two lattices match, so it usually meets the face at many different sites. The work of adhesion is the work to part them, or twice the metal's surface energy if that is less. The contact angle follows from it by the Young–Dupré equation.", "method": "r²SCAN+rVV10 with PAW at 450 eV, in the DFT code. The learned potential PET-MAD searched for the face's reconstruction and the film's placing, and DFT relaxed the lowest that it found, with the ceramic's lower half held and the film's outer layers rigid. There is no dipole correction. Each material's crystal and surface energy, and an insulator's band edges, were calculated once beforehand, and aren't among this design's timed runs.", "check_against_measurements": {"summary": "The work of adhesion was compared with published wetting, mostly read at second hand (Harding 1970, Ogino 1973, Li 1992, Gladkikh 2015, and others). Nearly all is of liquid drops, whose works were divided by 0.78, the median ratio of the liquids' measured tensions to the calculated surface energies. On 46 pairs, changes were 0.73 J/m² off, against 0.84 for predicting none, but changes of substrate alone were no better than predicting none, and Fe, Co and Ni on silica came out about 1 J/m² too low. So the least change is supported only for a change of metal. A single contact angle, fitted to all pairs, does better, at 0.60. Pairs that reacted in the laboratory were left out, though some are allowed here, such as Ti on MgO. The angle was not scored, and the height and the barrier are unchecked. Three pairs that were found later, on Y₂O₃ and BaTiO₃, were missed by 0.4 to 0.6 J/m², and leave those figures nearly as they are. Only 16 of the listed crystals were compared, so the rest are unchecked, as are films of Sb, Bi and compounds.", "properties": {"work of adhesion": {"bar": "missed, with an error in a change of 0.73 J/m² where at most 0.45 was allowed, and 73% of signs right where 80% were needed", "least_change_taken_as_resolved": "0.8 J/m²"}}, "failed": {"a work of adhesion's change between two substrates": "an error in a change of 0.68 J/m², against a bar of 0.45 and 0.60 for predicting no change"}}, "known_limit": "The work to part is the strained film's, while the metal's surface energy is the unstrained one. The contact angle, the cap on the work of adhesion and any interface energy therefore mix the two, and may be biased where the strain changes the film's area by over 5%, as it does in this cell. The size of that bias wasn't calculated.", "work_of_adhesion_J_per_m2": 1.99, "work_to_part_J_per_m2": 1.99, "work_to_part_before_sides_relax_J_per_m2": 2.77, "work_to_part_by_PET_MAD_J_per_m2": 1.49, "given_back_as_sides_relax_J_per_m2": {"film": 0.07, "ceramic": 0.71}, "contact_angle_degrees": 117, "metal_surface_energy_J_per_m2": 3.64, "ceramic_surface_energy_mean_of_both_faces_J_per_m2": 1.91, "first_layer_above_highest_ceramic_atom_angstrom": 1.98, "first_layer_to_nearest_ceramic_atom": {"Os–O": {"least_angstrom": 2.0, "mean_angstrom": 2.71, "film_atoms": 8, "film_atoms_near_the_least": 4, "near_means_within_angstrom": 0.35}, "Os–Hf": {"least_angstrom": 2.71, "mean_angstrom": 3.1, "film_atoms": 8, "film_atoms_near_the_least": 4, "near_means_within_angstrom": 0.35}}, "in_the_top_angstrom_of_a_cell_of_the_bare_face": "4 O and 2 Hf", "area_angstrom2": 57.1, "film_principal_strains": [0.0668, 0.0362], "angle_as_laid_between_film_shortest_in_plane_bond_and_face_shortest_repeat_degrees": 29.3, "k_mesh": [5, 2, 1], "electron_barrier_with_HSE06_edges_eV": 2.88, "ceramic_HSE06_gap_on_its_mesh_eV": 6.14, "barrier_range_over_the_middle_atoms_eV": 1.04, "barrier_definition": "The bulk's HSE06 conduction edge, lined up on the electrostatic potential at the slab's middle atoms, less the slab's r²SCAN+rVV10 Fermi level. The range is the span of those atoms' line-ups. That span is between single sites of a thin, relaxed slab, and isn't the mean's error. In 173 test designs the innermost atoms alone moved the mean by at most about 0.25 eV.", "bulk_HSE06_and_r2SCAN_edges_seconds_on_16_CPUs": 103, "crystals": ["HfO₂ is indexed in Pca21, with a = 5.230 Å, b = 5.018 Å, c = 5.045 Å, as DFT relaxed it. It started from the Materials Project's entry mp-685097, which PET-MAD relaxed first."], "structure_relaxed_by_PET_MAD": {"cell_angstrom": [[0.0, 5.045, 0.0], [-11.317, 0.0, 0.0], [0.0, 0.0, 28.009]], "elements": ["O", "Hf", "Hf", "O", "O", "O", "O", "O", "O", "Hf", "Hf", "O", "O", "Hf", "Hf", "O", "O", "O", "O", "O", "O", "Hf", "Hf", "O", "O", "Hf", "Hf", "O", "O", "O", "O", "O", "O", "Hf", "Hf", "O", "O", "Hf", "Hf", "O", "O", "O", "O", "O", "O", "Hf", "Hf", "O", "Os", "Os", "Os", "Os", "Os", "Os", "Os", "Os", "Os", "Os", "Os", "Os", "Os", "Os", "Os", "Os", "Os", "Os", "Os", "Os", "Os", "Os", "Os", "Os", "Os", "Os", "Os", "Os", "Os", "Os", "Os", "Os"], "positions_angstrom": [[-1.118, 0.884, 5.508], [-11.105, 2.067, 6.302], [-5.376, 0.134, 6.146], [-6.917, 1.157, 5.5], [-3.79, 1.349, 6.277], [-3.675, 3.916, 6.505], [-9.489, 0.938, 6.467], [-9.478, 3.449, 6.583], [-6.132, 3.438, 6.861], [-7.842, 2.287, 6.874], [-2.191, 0.112, 7.008], [-0.951, 3.43, 7.223], [-5.636, 0.897, 7.959], [-4.301, 2.605, 7.928], [-9.731, 4.888, 8.193], [-0.27, 0.979, 8.012], [-8.145, 1.214, 8.583], [-8.065, 3.75, 8.79], [-2.804, 1.268, 8.686], [-2.764, 3.77, 8.994], [-10.512, 3.242, 9.258], [-1.077, 2.526, 9.221], [-6.578, 0.004, 9.523], [-5.469, 3.215, 9.529], [-9.972, 0.703, 10.234], [-8.82, 2.468, 10.292], [-2.981, 0.032, 10.56], [-4.855, 0.772, 10.54], [-1.298, 1.244, 10.808], [-1.221, 3.784, 11.163], [-7.314, 1.215, 11.043], [-7.206, 3.725, 11.293], [-3.747, 3.498, 11.766], [-5.534, 2.453, 11.598], [-10.982, -0.02, 11.812], [-9.86, 3.249, 11.871], [-3.11, 0.931, 12.578], [-1.862, 2.548, 12.698], [-7.439, 4.897, 12.911], [-9.263, 0.734, 12.897], [-5.854, 1.065, 13.146], [-5.81, 3.588, 13.519], [-0.409, 1.254, 13.208], [-0.267, 3.715, 13.869], [-8.381, 3.522, 14.128], [-10.04, 2.403, 13.802], [-4.278, 4.846, 13.763], [-2.906, 3.391, 14.192], [-11.415, 3.658, 16.09], [-9.91, 6.07, 16.249], [-14.158, 3.519, 16.188], [-12.732, 6.103, 16.216], [-17.047, 3.544, 16.156], [-15.587, 6.116, 16.24], [-19.779, 3.585, 16.155], [-18.374, 6.106, 16.225], [-12.754, 4.426, 18.226], [-11.341, 7.01, 18.215], [-15.597, 4.406, 18.215], [-14.138, 6.966, 18.253], [-18.408, 4.428, 18.228], [-17.007, 6.992, 18.269], [-9.935, 4.374, 18.219], [-19.81, 6.989, 18.234], [-11.336, 3.592, 20.353], [-9.921, 6.114, 20.353], [-14.165, 3.592, 20.353], [-12.75, 6.114, 20.353], [-16.994, 3.592, 20.353], [-15.58, 6.114, 20.353], [-19.823, 3.592, 20.353], [-18.409, 6.114, 20.353], [-12.75, 4.433, 22.509], [-11.336, 6.955, 22.509], [-15.58, 4.433, 22.509], [-14.165, 6.955, 22.509], [-18.409, 4.433, 22.509], [-16.994, 6.955, 22.509], [-9.921, 4.433, 22.509], [-19.824, 6.955, 22.509]]}, "structure_relaxed_by_DFT": {"cell_angstrom": [[0.0, 5.045, 0.0], [-11.317, 0.0, 0.0], [0.0, 0.0, 28.009]], "elements": ["O", "Hf", "Hf", "O", "O", "O", "O", "O", "O", "Hf", "Hf", "O", "O", "Hf", "Hf", "O", "O", "O", "O", "O", "O", "Hf", "Hf", "O", "O", "Hf", "Hf", "O", "O", "O", "O", "O", "O", "Hf", "Hf", "O", "O", "Hf", "Hf", "O", "O", "O", "O", "O", "O", "Hf", "Hf", "O", "Os", "Os", "Os", "Os", "Os", "Os", "Os", "Os", "Os", "Os", "Os", "Os", "Os", "Os", "Os", "Os", "Os", "Os", "Os", "Os", "Os", "Os", "Os", "Os", "Os", "Os", "Os", "Os", "Os", "Os", "Os", "Os"], "positions_angstrom": [[-1.118, 0.884, 5.508], [-11.105, 2.067, 6.302], [-5.376, 0.134, 6.146], [-6.917, 1.157, 5.5], [-3.79, 1.349, 6.277], [-3.675, 3.916, 6.505], [-9.489, 0.938, 6.467], [-9.478, 3.449, 6.583], [-6.132, 3.438, 6.861], [-7.842, 2.287, 6.874], [-2.191, 0.112, 7.008], [-0.951, 3.43, 7.223], [-5.636, 0.897, 7.959], [-4.301, 2.605, 7.928], [-9.731, 4.888, 8.193], [-0.27, 0.979, 8.012], [-8.145, 1.214, 8.583], [-8.065, 3.75, 8.79], [-2.804, 1.268, 8.686], [-2.764, 3.77, 8.994], [-10.512, 3.242, 9.258], [-1.077, 2.526, 9.221], [-6.578, 0.004, 9.523], [-5.469, 3.215, 9.529], [-9.968, 0.688, 10.212], [-8.811, 2.45, 10.296], [-2.976, 0.057, 10.553], [-4.856, 0.794, 10.484], [-1.269, 1.235, 10.79], [-1.24, 3.786, 11.148], [-7.307, 1.218, 11.02], [-7.144, 3.73, 11.351], [-3.799, 3.587, 11.768], [-5.495, 2.433, 11.589], [-10.976, -0.038, 11.819], [-9.869, 3.219, 11.829], [-3.181, 1.057, 12.482], [-1.848, 2.573, 12.689], [-7.444, 4.894, 12.965], [-9.266, 0.708, 12.81], [-5.854, 1.078, 13.102], [-5.778, 3.622, 13.758], [-0.447, 1.241, 13.215], [-0.182, 3.735, 13.808], [-8.367, 3.461, 14.062], [-10.022, 2.351, 13.779], [-4.253, 4.929, 13.748], [-2.787, 3.566, 14.123], [-11.327, 3.738, 16.032], [-9.779, 6.062, 16.15], [-14.102, 3.564, 16.12], [-12.704, 6.11, 16.115], [-16.982, 3.491, 16.026], [-15.462, 6.169, 16.15], [-19.745, 3.62, 16.089], [-18.388, 6.154, 16.122], [-12.685, 4.446, 18.125], [-11.26, 7.0, 18.108], [-15.539, 4.436, 18.111], [-14.081, 6.984, 18.153], [-18.33, 4.448, 18.11], [-16.929, 6.979, 18.148], [-9.87, 4.418, 18.141], [-19.763, 6.991, 18.144], [-11.27, 3.598, 20.195], [-9.855, 6.121, 20.195], [-14.099, 3.598, 20.195], [-12.684, 6.121, 20.195], [-16.928, 3.598, 20.195], [-15.514, 6.121, 20.195], [-19.758, 3.598, 20.195], [-18.343, 6.121, 20.195], [-12.684, 4.439, 22.35], [-11.27, 6.962, 22.35], [-15.514, 4.439, 22.35], [-14.099, 6.962, 22.35], [-18.343, 4.439, 22.35], [-16.928, 6.962, 22.35], [-9.855, 4.439, 22.35], [-19.758, 6.962, 22.35]]}, "run_times": ["search of a film's placings with PET-MAD (80 atoms): 59 s on 16 vCPUs (AMD EPYC).", "r²SCAN+rVV10 relaxation of a slab, 5 runs (32 to 80 atoms): 47 to 352 s each on 16 vCPUs (AMD EPYC).", "r²SCAN+rVV10 levels of a slab (80 atoms): 48 s on 16 vCPUs (AMD EPYC)."]}